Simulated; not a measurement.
{"formula": "Zn2GaO2N", "space_group": "Cmc2_1", "property": "point defect", "of": {"defect": "Ga vacancy"}, "method": {"name": "HSE06 supercell at one k-point, with the atoms held where r²SCAN left them after a search in PBEsol, and corrected for its size", "program": "VASP 6.6.1, with our DFT code for the band gap and the permittivities, and pydefect 0.10.1 for the correction", "known_error": "This sort of defect wasn't checked systematically, but donors' levels deeper than 0.1 eV were 0.3 eV from measured ones on average, and anion vacancies' 0.5 eV."}, "notes": ["Charges from +3 to −3 were calculated, in a supercell of 72 atoms whose images lie 9.6 Å apart. There, at one mean-value k-point, away from Γ, VASP relaxed 50 defect structures with PBEsol, and then, with r²SCAN, the best at each charge that the defect held. A relaxation stops, often at its first step in the second functional, once it is predicted to gain under 4 meV more in the first or 8 meV in the second, and that gain is counted. One that runs out of steps may have up to 50 meV left. The size correction (after Kumagai and Oba) uses a static permittivity of 9.2 to 10.6 by axis.", "At a charge of −1 or above, the vacancy's holes can bond the anions around it in many ways. So further starting structures brought those anions together, or moved one towards the empty site. The most promising new structures, if any, were also relaxed in r²SCAN, and count where it finds them clearly lower. A still lower one isn't ruled out.", "Each charge's spin was chosen at a k-point that splits degenerate levels, and in PBEsol unless another came close there, so a higher one may be the true one. Only the nearest neighbours are listed, so longer bonds may be left out.", "The remaining notes are on the crystal's structure and ground state.", "The gap of an oxide of Zn, Cd, In or tetravalent Sn in r²SCAN is often half the real one."], "caution": "Some of these results are doubtful; see the notes after them.", "structure": {"cell": {"a": 9.607, "b": 5.59, "c": 5.229}, "sites": [["Zn", "8b", 0.1613, 0.1707, 0], ["Ga", "4a", 0, 0.3443, 0.4941], ["O", "8b", 0.1602, 0.1729, 0.6118], ["N", "4a", 0, 0.3433, 0.1331]], "relaxed_in": "r²SCAN", "starting_structure": "a calculated one from the Alexandria database"}, "values": {"host_band_gap_eV": 2.64, "stable_charges": [3, 1, -1], "transition_levels": [{"charges": "+3/+1", "above_valence_band_eV": 0.99, "below_conduction_band_eV": 1.65}, {"charges": "+1/-1", "above_valence_band_eV": null, "below_conduction_band_eV": null}]}, "ground_state": {"method": "r²SCAN", "program": "our DFT code", "energy_above_hull_meV_per_atom": 18, "magnetic_order": "none"}, "notes_on_the_results": {"notes": ["VASP then ran HSE06 on seven of the defect's structures and on the perfect cell, with the atoms held. Those are the states that were stable in r²SCAN or might become so, and the hybrid hasn't tested any other charge. The valence-band top is the perfect cell's highest level, moved by r²SCAN's step from its k-point to the true top, and the gap of 2.6 eV is HSE06's by our DFT code.", "A hybrid can put a charge's structures and spins in another order than r²SCAN does, and tends to favour bonds between anions. So any other one that r²SCAN had relaxed was to be repeated too, if by r²SCAN's differences of energy it would come within 0.2 eV of being stable in HSE06, within 0.5 eV at a charge that HSE06 hadn't yet run, or within 0.8 eV where it has more such bonds than r²SCAN's choice. That added four runs, at a charge of +3, +2 and −1, but none of them changes the stable states.", "As the Fermi level rises through the gap, the defect's charge goes from +3 to +1, then −1. (+3/+1) lies 0.99 eV above the valence-band top and 1.65 eV below the conduction-band bottom. It takes more than one electron at once (negative U), and there the charge +2 lies 0.15 eV higher.", "At a charge of −1, with two unpaired electrons and 84% of the atoms' spin on two N, its 2 nearest N (at first 1.89 Å away) move about 0.25 Å outwards, and its 2 nearest O (at first 1.91 Å away) move about 0.1 Å outwards. At a charge of +1, one N atom nearby moves 2.1 Å, into the empty site, and then has 1 N at 1.14 Å. At a charge of +3, one N atom nearby moves 1.9 Å, into the empty site, and then has 1 N at 1.14 Å.", "At a charge of +3, HSE06 leaves a force of 1.4 eV/Å, net of any in the perfect cell, on an atom, so that state might gain up to some tenths of an eV by relaxing.", "Where this defect's charge is +3 or +2, an atom has left its site, or a carrier lies some way off, so the defect has no clear centre. The size correction's point charge is then put at whichever of several places, among the defect's parts, makes the correction largest. One point charge describes so extended a defect only roughly, so those energies and their levels are less sure.", "HSE06 often makes so wide a gap too narrow, by a few tenths of an eV or, in the widest, by over 2 eV, so levels may lie further from one edge or both than is given, and one just inside the true gap may be missed.", "Separate calculations, on this crystal or similar ones, suggest that, at a charge of −1, −2 or −3, the vacancy may have a lower structure than this search found, in which an atom of another element has left its own site for the empty one. So the values that this is estimated to change most aren't given, and others may be off by some tenths of an eV. The other values and notes are for the structures that were found, which may persist behind a barrier that wasn't calculated."]}, "run_times": {"this_property": ["Our DFT code, r²SCAN single point (12 atoms, 72 k-points): 18 s on 4 vCPUs (AMD EPYC 7R43).", "Our DFT code, HSE06 single point (12 atoms, 64 k-points): 21 s on 16 vCPUs (AMD EPYC).", "Our DFT code, r²SCAN single point with band energies (12 atoms, 126 k-points, bands at 4 k-points): 10 s on 4 vCPUs (Intel Xeon Platinum 8375C).", "Our DFT code, r²SCAN DFPT Γ-point phonons, permittivity and Born charges with their ground state (12 atoms, 5×5×5 k-mesh, further k-points of its own for the field's response): 4.1 min on 4 vCPUs (Intel Xeon Platinum 8488C).", "pydefect, finite-size charge corrections, 68 runs: 2 to 4 s each on 4 vCPUs, summing to 2.8 min.", "Its runs, timed or not, include those on the perfect crystal, and the semilocal search for the defect's structures."]}}